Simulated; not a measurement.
{"series": "WSSe (Se–W–S from the bottom) on one layer, antiparallel, on a common lattice", "what_changes": "the lower layer", "about": "These values are gathered from the members' own records, and the series may have further members that aren't given here. A pair of members is compared in the methods that have both. The methods disagree on it if two put it in opposite orders, each by more than any stated margin, and it's otherwise too close to tell if one is within that margin. Signs are counted likewise. A percentage is null where the mean size is within the margin. Agreement between methods doesn't show that they're right.", "quantities": [{"quantity": "the size of the change in the potential's step between the two hollow stackings, in mV", "methods_and_checks": ["Plane-wave PAW DFT in VASP, for free-standing layers with static nuclei, each in its method's own structure. Any values in HSE06 or the RPA are instead single points on the r²SCAN+rVV10 structures. Each layer's type of structure is assumed, and it may never have been made in that form. r²SCAN+rVV10's steps are 10% off measured ones in bilayers and 20% in thicker stacks, for BN and dichalcogenides. It puts MoS₂'s above those of WS₂, MoSe₂ and WSe₂, where the one study of all four puts it lowest. Barriers, binding energies and gaps weren't checked against measurements, and the one wall's width that was is 51% too large. "], "members": [{"member": "MoSSe (Se–Mo–S from the bottom)", "r²SCAN+rVV10": 13.8, "LDA": 15.2, "HSE06-D3(BJ)": 10.5}, {"member": "MoSSe (S–Mo–Se from the bottom)", "r²SCAN+rVV10": 3.4, "LDA": 7.8, "HSE06-D3(BJ)": 2.9}, {"member": "MoSe₂", "r²SCAN+rVV10": 4.1, "LDA": 3.0, "HSE06-D3(BJ)": 3.2}, {"member": "WSe₂", "r²SCAN+rVV10": 6.1, "LDA": 8.0, "HSE06-D3(BJ)": 5.1}], "agreement": {"margin": 1.0, "all methods": {"on_each_member's_sign": {"agree": 4, "disagree": 0}, "on_each_pair's_order": {"agree": 4, "disagree": 0, "too_close_to_tell": 2}}, "LDA against r²SCAN+rVV10": {"on_each_member's_sign": {"agree": 4, "disagree": 0}, "on_each_pair's_order": {"agree": 4, "disagree": 0, "too_close_to_tell": 2}, "mean_difference": 1.65, "mean_absolute_difference_as_percent_of_the_mean_size": 32.1, "mean_absolute_difference_in_changes_between_members_as_percent_of_their_mean_size": 51.2}, "HSE06-D3(BJ) against r²SCAN+rVV10": {"on_each_member's_sign": {"agree": 4, "disagree": 0}, "on_each_pair's_order": {"agree": 5, "disagree": 0, "too_close_to_tell": 1}, "mean_difference": -1.43, "mean_absolute_difference_as_percent_of_the_mean_size": 20.8, "mean_absolute_difference_in_changes_between_members_as_percent_of_their_mean_size": 25.6}}}, {"quantity": "the barrier to sliding out of the lower hollow, in meV per cell"}, {"quantity": "the binding energy, in meV/Å²"}, {"quantity": "the spacing in the lower hollow, in Å", "methods_and_checks": ["Plane-wave PAW DFT in VASP, for free-standing layers with static nuclei, each in its method's own structure. Any values in HSE06 or the RPA are instead single points on the r²SCAN+rVV10 structures. Each layer's type of structure is assumed, and it may never have been made in that form. r²SCAN+rVV10's steps are 10% off measured ones in bilayers and 20% in thicker stacks, for BN and dichalcogenides. It puts MoS₂'s above those of WS₂, MoSe₂ and WSe₂, where the one study of all four puts it lowest. Barriers, binding energies and gaps weren't checked against measurements, and the one wall's width that was is 51% too large. "], "members": [{"member": "MoSSe (Se–Mo–S from the bottom)", "r²SCAN+rVV10": 3.188, "LDA": 2.985}, {"member": "MoSSe (S–Mo–Se from the bottom)", "r²SCAN+rVV10": 3.292, "LDA": 3.08}, {"member": "MoSe₂", "r²SCAN+rVV10": 3.282, "LDA": 3.068}, {"member": "WSSe (S–W–Se from the bottom)", "r²SCAN+rVV10": 3.296, "LDA": 3.087}, {"member": "WSe₂", "r²SCAN+rVV10": 3.286, "LDA": 3.075}], "agreement": {"margin": 0.005, "all methods": {"on_each_member's_sign": {"agree": 5, "disagree": 0}, "on_each_pair's_order": {"agree": 7, "disagree": 0, "too_close_to_tell": 3}}, "LDA against r²SCAN+rVV10": {"on_each_member's_sign": {"agree": 5, "disagree": 0}, "on_each_pair's_order": {"agree": 7, "disagree": 0, "too_close_to_tell": 3}, "mean_difference": -0.21, "mean_absolute_difference_as_percent_of_the_mean_size": 6.4, "mean_absolute_difference_in_changes_between_members_as_percent_of_their_mean_size": 11.1}}}, {"quantity": "the gap in the hollow that is lower in r²SCAN+rVV10, in eV", "methods_and_checks": ["Plane-wave PAW DFT in VASP, for free-standing layers with static nuclei, each in its method's own structure. Any values in HSE06 or the RPA are instead single points on the r²SCAN+rVV10 structures. Each layer's type of structure is assumed, and it may never have been made in that form. r²SCAN+rVV10's steps are 10% off measured ones in bilayers and 20% in thicker stacks, for BN and dichalcogenides. It puts MoS₂'s above those of WS₂, MoSe₂ and WSe₂, where the one study of all four puts it lowest. Barriers, binding energies and gaps weren't checked against measurements, and the one wall's width that was is 51% too large. "], "members": [{"member": "MoSSe (Se–Mo–S from the bottom)", "r²SCAN+rVV10": 0.737, "LDA": 0.834, "HSE06": 1.064}, {"member": "MoSSe (S–Mo–Se from the bottom)", "r²SCAN+rVV10": 1.378, "LDA": 1.268, "HSE06": 1.762}, {"member": "MoSe₂", "r²SCAN+rVV10": 1.282, "LDA": 1.123, "HSE06": 1.691}, {"member": "WSSe (S–W–Se from the bottom)", "r²SCAN+rVV10": 1.564, "LDA": 1.362, "HSE06": 1.978}, {"member": "WSe₂", "r²SCAN+rVV10": 1.473, "LDA": 1.261, "HSE06": 1.857}], "agreement": {"margin": 0.02, "all methods": {"on_each_member's_sign": {"agree": 5, "disagree": 0}, "on_each_pair's_order": {"agree": 9, "disagree": 0, "too_close_to_tell": 1}}, "LDA against r²SCAN+rVV10": {"on_each_member's_sign": {"agree": 5, "disagree": 0}, "on_each_pair's_order": {"agree": 9, "disagree": 0, "too_close_to_tell": 1}, "mean_difference": -0.117, "mean_absolute_difference_as_percent_of_the_mean_size": 12.1, "mean_absolute_difference_in_changes_between_members_as_percent_of_their_mean_size": 38.5}, "HSE06 against r²SCAN+rVV10": {"on_each_member's_sign": {"agree": 5, "disagree": 0}, "on_each_pair's_order": {"agree": 10, "disagree": 0}, "mean_difference": 0.384, "mean_absolute_difference_as_percent_of_the_mean_size": 29.8, "mean_absolute_difference_in_changes_between_members_as_percent_of_their_mean_size": 10.8}}}]}